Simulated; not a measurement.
{"formula": "FeRhIr", "space_group": "P3m1", "property": "magnetocrystalline anisotropy and orbital moments", "method": {"name": "r²SCAN with spin–orbit coupling, in the projected form, by second variation, summed by tetrahedra", "program": "dft", "known_error": "On 20 ferromagnetic metals in our tests, given their measured structures and orders, it had the measured easy direction for 16 and the anisotropy constant within a factor of two for 10, but another order can reverse its sign. r²SCAN has no unique form for spins that can tilt. On 60 random magnets with small cells, in the DFT code but with smearing, older PAW data and coarser k-meshes, the spin–orbit part in its multicollinear form, which we trust less, differed from the projected form's by a median of 21%, and had the other sign for 6. In the projected form, second variation came within 10% of self-consistent runs for 56 of the 58 of those that had both."}, "notes": ["With so heavy an element, second variation can be a third off a self-consistent result.", "The anisotropy is for 0 K, and includes the dipolar energy. We haven't tested the orbital moments against measurements.", "The remaining notes are on the crystal's structure and ground state.", "r²SCAN puts the magnetic metals Cr, Fe and Co too low in energy beside many of their compounds, so one that has been made can seem unstable, most of all where that element is among its competing phases.", "r²SCAN can give a metal moments that are too large, or that the real one lacks, and can choose the wrong order."], "values": {"anisotropy_constant_MJ_per_m3": 12.4, "anisotropy_energy_meV_per_magnetic_atom": 3.1, "easy_axis": "c", "direction_is_clear_of_the_k_point_error": true, "orbital_moments_μB": {"spins along c": {"Fe": 0.08, "Rh": 0.024, "Ir": -0.007}, "spins along a": {"Fe": 0.075, "Rh": 0.018, "Ir": -0.007}}}, "structure": {"cell": {"a": 2.695, "c": 6.45}, "sites": [["Fe", "1a", 0, 0, 0], ["Rh", "1b", "1/3", "2/3", 0.3213], ["Ir", "1c", "2/3", "1/3", 0.6776]], "relaxed_in": "r²SCAN", "starting_structure": "a calculated one from the Alexandria database"}, "ground_state": {"method": "r²SCAN", "program": "dft", "energy_above_hull_meV_per_atom": 108, "magnetic_order": "antiferromagnetic"}, "notes_on_the_results": {"notes": ["In the calculated order, spins are parallel out to 5.39 Å, and opposed in all of the Fe–Fe pairs at 6.45 Å and in all at 6.99 Å. The real crystal's pattern can be another.", "Spin–orbit coupling is added to the collinear state by second variation. In r²SCAN the spin moments within atomic spheres are Fe ±3.14, Rh ±0.46, Ir ±0.16 μB. The magnetic atoms are taken to be those of Fe.", "The easy axis is c. Spins at right angles to it, along a, cost 3.14 meV per magnetic atom more, so K = 12.41 MJ/m³, to within about 0.75 from the k-points and how they are summed.", "In meV per magnetic atom, the energy along a less that along c is made of +2.98 from spin–orbit coupling in second variation with smearing, +0.38 from removing the smearing and −0.22 from the dipolar fields between the atoms (without a sample's shape). Half the change in each element's spin–orbit energy is Fe −0.49, Rh +0.14, Ir +2.93. That splits what two elements cause together equally between them, and would add up to the first part if second order were exact.", "Orbital moments are means over a site's atoms, projected on orthogonalised (Löwdin) atomic orbitals, in second variation, and positive where parallel to the atom's spin.", "The dipolar part is summed over the spin density of the run without spin–orbit coupling. It leaves out each atom's field on itself, taking an atom to be all the points that lie nearest to it.", "In its projected form, r²SCAN sees the spin density only along the direction that is being tested, so a tilt of the spins away from that direction has no exchange field.", "The finest k-mesh has 15,552 points. The directions' energies are summed on it by tetrahedra, which have no smearing but converge more slowly with the k-mesh. The density, the spin and orbital moments and the elements' shares have a Gaussian smearing of 0.1 eV. The PAW data and the cutoff, of 627 eV, are the defaults of the DFT code."]}, "run_times": {"this_property": ["r²SCAN single point (6 atoms, 576 k-points, spin-polarised): 63 s on 4 vCPUs (Intel Xeon).", "NumPy and SciPy, dipolar sum over the spin density: 7 s on 4 vCPUs (Intel Xeon).", "r²SCAN single point with force-theorem magnetic anisotropy, continued from the converged state, 2 runs (6 atoms, 576 k-points, spin-polarised): 16 min (4,608-point k-mesh for the non-self-consistent bands) and 33 min (15,552-point k-mesh for the non-self-consistent bands) on 4 vCPUs (Intel Xeon).", "Together these used 3.3 vCPU-hours."]}}